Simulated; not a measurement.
{"formula": "CsYMo2O8", "space_group": "P2/c", "property": "orbital make-up of the electronic states", "method": {"name": "r²SCAN, with Löwdin's projections of the states", "program": "our DFT code", "known_error": "In our tests on 61 crystals, our DFT code and VASP agreed within 0.05 eV on a centre and 1 point on a share nine times in ten, but another choice of orbitals often changes a share by 10 to 60% of itself, and typically moves a centre by 0.1 eV, or by 0.3 for an early metal's d and 0.7 for a metal's p."}, "notes": ["Our DFT code projects the states on free atoms' orbitals, made orthogonal by Löwdin's method, and our own script averages over energy, so counts and shares are approximate.", "A shell's centre is the mean energy of the middle 80% of its filled states, over all its element's atoms, and its marks are the means around their 10% and 90% points. Its count includes its share of the bonds, so a formally empty shell has one too.", "What a shell has below the lowest energy that is counted, as in the 2s bands of N, O and F, is left out, so its count can be short.", "Energies are from the valence-band top, and states are counted down to −12 eV, or −17 for Cs 5p. A shell may have gaps between its marks, so its centre is a mean and needn't be a level. Weight in a distant band can pull a mark far out, and the centre too.", "The shares of the highest filled and the lowest empty state are means over any states that are degenerate with them. Those within 0.3 eV can differ, since a flatter band nearby can outweigh that state.", "The rest of the states lies in shells that aren't named, such as most elements' outer s, or in no orbital, as between the atoms. Most metals' empty p shells aren't projected on, so their neighbours' counts and shares take in part of that weight.", "The empty d shell of Cs isn't projected on, so the other atoms' shares take in part of that weight.", "The d shell of Y is wide enough to take in part of the neighbours' states, so its weight in the filled states can be too high.", "These states are calculated without spin–orbit coupling, which would split Cs 5p.", "The remaining notes are on the crystal's structure and ground state.", "In a wide-gap oxide of Ti, V, Nb, Ta, Mo or W, the gap in r²SCAN is typically 0 to 15% below the measured edge of absorption, by our tests."], "values": {"filled_shells": {"Cs 5p": {"electrons_per_atom": 6.0, "centre_eV": -5.95, "lower_mark_eV": -6.3, "upper_mark_eV": -5.1}, "Y 4d": {"electrons_per_atom": 1.1, "centre_eV": -2.91, "lower_mark_eV": -4.4, "upper_mark_eV": -0.9}, "Mo 4d": {"electrons_per_atom": 3.4, "centre_eV": -3.74, "lower_mark_eV": -4.5, "upper_mark_eV": -2.7}, "O 2p": {"electrons_per_atom": 4.8, "centre_eV": -2.02, "lower_mark_eV": -4.2, "upper_mark_eV": -0.5}}, "shares_within_0.3_eV_of_the_valence_band_top_percent": {"O 2p": 97, "Y 4d": 1, "Mo 4d": 1, "the rest": 2}, "shares_within_0.3_eV_of_the_conduction_band_bottom_percent": {"Mo 4d": 57, "O 2p": 31, "Y 4d": 6, "the rest": 6}, "shares_of_the_highest_filled_state_percent": {"O 2p": 98, "the rest": 2}, "shares_of_the_lowest_empty_state_percent": {"Mo 4d": 57, "O 2p": 26, "Y 4d": 13, "the rest": 5}}, "structure": {"cell": {"a": 9.654, "b": 5.036, "c": 8.002, "beta": 93.01}, "sites": [["Cs", "2e", 0, 0.0602, 0.25], ["Y", "2f", 0.5, -0.0013, 0.25], ["Mo", "4g", 0.3064, 0.4783, 0.4874], ["O", "4g", 0.1421, 0.3883, 0.9746], ["O", "4g", 0.3161, 0.26, 0.3137], ["O", "4g", 0.3157, 0.2632, 0.6637], ["O", "4g", 0.434, 0.2503, 0.9959]], "relaxed_in": "r²SCAN", "starting_structure": "a calculated one from the Materials Project"}, "ground_state": {"method": "r²SCAN", "program": "our DFT code", "energy_above_hull_meV_per_atom": 0, "magnetic_order": "none"}, "notes_on_the_results": {"notes": ["The highest energy at which Cs 5p holds most of the states is −5.56 eV, and the next band begins 0.60 eV above that."]}, "run_times": {"this_property": ["Our DFT code, r²SCAN single point with density of states (24 atoms, 60 k-points, 462-point k-mesh for the density of states): 50 s on 16 vCPUs (AMD EPYC)."]}}